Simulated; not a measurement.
{"formula": "GaAl2N3", "space_group": "Cm", "property": "point defect", "of": {"defect": "Mg on Al's site", "site": ["Al", "2a", 0.3866, 0, 0.2773]}, "method": {"name": "r²SCAN supercell at one k-point, searched from several starting structures in PBEsol, corrected for its size, and set against HSE06's band edges", "program": "VASP 6.6.1, with our DFT code for the band edges and the permittivity, and pydefect 0.10.1 for the correction", "known_error": "Twenty-four acceptors' levels were 0.26 eV from measured ones on average, and mostly too deep, and localised holes were up to 0.8 eV too deep; formation energies were 0.5 eV off for Schottky and Frenkel pairs, nearly all in halides, and a like calculation of neutral oxygen vacancies was 0.8 eV off."}, "notes": ["The remaining notes are on the crystal's structure and ground state.", "The gap in r²SCAN is typically 20 to 30% too narrow, by our tests."], "caution": "Some of these results are doubtful; see the notes after them.", "values": {"host_band_gap_eV": 4.68, "stable_charges": [0, -1], "further_charges_may_be_stable": true, "transition_levels": [{"charges": "0/-1", "above_valence_band_eV": 0.85, "below_conduction_band_eV": 3.83, "kind": "hole localised at the defect"}], "formation_energy_with_fermi_level_at_valence_band_top_eV": {"0": 2.03, "-1": 2.88}, "formation_energy_with_fermi_level_in_mid_gap_eV": 0.54, "growth_for_these_energies": {"favours_the_defect": "most", "chemical_potentials_from_elements_at_0_K_eV": {"Mg": -0.85, "Al": -2.23}, "in_equilibrium_with": ["the phases into which the crystal would decompose, in its place", "N₂ gas at 1000 K and 1 bar", "solid GaN from the Materials Project", "solid Mg₃N₂ from the Materials Project"]}, "unpaired_electrons": {"0": 1, "-1": 0}}, "structure": {"cell": {"a": 11.475, "b": 3.131, "c": 7.414, "beta": 104.81}, "sites": [["Ga", "2a", 0, 0, 0], ["Ga", "2a", 0.3325, 0, 0.6641], ["Al", "2a", 0.0556, 0, 0.6086], ["Al", "2a", 0.3866, 0, 0.2773], ["Al", "2a", 0.6655, 0, 0.3325], ["Al", "2a", 0.7208, 0, 0.945], ["N", "2a", 0.1281, 0, 0.8691], ["N", "2a", 0.1785, 0, 0.4785], ["N", "2a", 0.4621, 0, 0.5367], ["N", "2a", 0.5144, 0, 0.1574], ["N", "2a", 0.7913, 0, 0.2067], ["N", "2a", 0.8451, 0, 0.8202]], "relaxed_in": "r²SCAN", "starting_structure": "a calculated one from the Materials Project"}, "ground_state": {"method": "r²SCAN", "program": "our DFT code", "energy_above_hull_meV_per_atom": 6, "magnetic_order": "none"}, "notes_on_the_results": {"notes": ["Charges from +1 to −1 were calculated, in a supercell of 96 atoms whose images lie 9.7 Å apart. There, at one mean-value k-point, away from Γ, VASP relaxed nine defect structures with PBEsol, and then, with r²SCAN, the best at each charge that the defect held. A relaxation stops, often at its first step in the second functional, once it is predicted to gain under 4 meV more in the first or 8 meV in the second, and that gain is counted. One that runs out of steps may have up to 50 meV left. The size correction (after Kumagai and Oba) uses a static permittivity of 8.3 to 9.5 by axis. Of three sites it is on the one that is lowest at a charge of −1, by 0.09 and 0.19 eV in PBEsol. Its other charges were started only there, and on another site its levels may differ. Of the four sites that Al has, only three were calculated.", "Aligned by the mean electrostatic potential, HSE06's valence-band top lies 0.63 eV below r²SCAN's, and its conduction-band bottom 0.16 eV above r²SCAN's, whose gap is 3.89 eV with the supercell's settings. Unless it is said below, a deep level stays put while those edges move, so its depth changes by that edge's shift.", "At the level (0/−1) the hole is localised on a single N (one with 1 Al, 2 Ga and 1 Mg neighbours). Its energy is taken from the orbital that it empties, in the distorted cell with that orbital filled, since r²SCAN would spread it out, and moves with the valence-band top from r²SCAN to HSE06. In our tests holes that spread this far over their neighbours came out 0.2 to 0.3 eV too deep in a cell of the usual size. It isn't known whether the defect can turn positive, since no starting structure put a second hole into the first one's distortion.", "At a charge of −1, it has 4 N at 2.04 Å, where Al had 4 N at 1.90 Å. At a charge of 0 the defect has the localised hole. 52% of its orbital is on one N, with 12% in all on two more N nearby. The first N's bond to Al, of 1.84 Å, lengthens by 0.05 Å, its 2 bonds to Ga, of 1.89 Å, lengthen by 0.05 Å, and its bond to Mg, of 2.04 Å, lengthens by 0.14 Å.", "These energies put the crystal 6 meV per atom above its competing phases of other formulas, which is within the functional's error, so it is taken as level with them, which narrows the chemical potentials' range or fixes them.", "The following capture's numbers are only for information, and aren't settled, since the carrier is loosely trapped, and in GaN such a one's emission came out 0.8 eV too low. At a charge of 0 the defect can capture an electron from the conduction-band bottom, which frees 3.83 eV. The atoms then move, by 1.1 amu^½ Å in mass-weighted distance, and give 0.55 eV to phonons, so the emission peaks at 3.28 eV. Of that relaxation, 0.18 eV is the correction for the cell's size, mostly for the ions' polarisation beyond it. The motion and its forces are only those within the cell. By the forces that set off that motion, the phonons' mean energy is 72 meV, and so the Huang–Rhys factor is 7.6. That makes the band 0.47 eV wide at half its height in the cold, and 0.50 eV at 300 K. The two states' parabolas cross 4.9 eV up, which is the classical barrier to capture without light. Any error in HSE06's gap passes into these energies.", "Whether the perfect crystal traps a hole as deeply isn't known.", "N₂ is taken as no richer than at 1000 K and 1 bar, and all else is at 0 K. With the Fermi level less than 1.80 eV below the conduction-band bottom its energy is below zero, so it would form until it had pushed the Fermi level back.", "Only the nearest neighbours are listed, so longer bonds may be left out. HSE06 often makes so wide a gap too narrow, by a few tenths of an eV or, in the widest, by over 2 eV, so levels may lie further from one edge or both than is given, and one just inside the true gap may be missed. The edges' error also passes into the formation energies of charged states, and of those with a shallow or localised carrier."]}, "run_times": {"this_property": ["Our DFT code, r²SCAN single point (12 atoms, 81 k-points): 15 s on 4 vCPUs (AMD EPYC 7R13).", "Our DFT code, HSE06 single point (12 atoms, 48 k-points): 28 s on 16 vCPUs (AMD EPYC).", "Our DFT code, r²SCAN single point with band energies (12 atoms, 162 k-points, bands at 4 k-points): 13 s on 4 vCPUs (AMD EPYC).", "Our DFT code, r²SCAN DFPT Γ-point phonons, permittivity and Born charges with their ground state (12 atoms, 81 k-points, further k-points of its own for the field's response): 54 s on 4 vCPUs (Intel Xeon 6975P-C).", "pydefect, finite-size charge corrections, 14 runs: 2 to 5 s each on 4 vCPUs (AMD EPYC), summing to 44 s.", "Its runs, timed or not, include those on the perfect crystal, and any on an element, but not those behind its hull of competing phases."]}}